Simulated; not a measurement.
{"formula": "Li4InAsO6", "space_group": "C2", "property": "point defect", "of": {"defect": "Li on In's site"}, "method": {"name": "r²SCAN supercell at one k-point, searched from several starting structures in PBEsol, corrected for its size, and set against HSE06's band edges", "program": "VASP 6.6.1, with our DFT code for the band edges and the permittivity, and pydefect 0.10.1 for the correction", "known_error": "This sort of defect wasn't checked systematically, but donors' levels deeper than 0.1 eV were 0.4 eV from measured ones on average, and anion vacancies' 0.6 eV, and localised holes were up to 0.8 eV too deep; formation energies were 0.5 eV off for Schottky and Frenkel pairs, nearly all in halides, and a like calculation of neutral oxygen vacancies was 0.8 eV off."}, "notes": ["Charges from +2 to −2 were calculated, in a supercell of 96 atoms whose images lie 10.2 Å apart. There, at one mean-value k-point, away from Γ, VASP relaxed 19 defect structures with PBEsol, and then, with r²SCAN, the best at each charge that the defect held. A relaxation stops, often at its first step in the second functional, once it is predicted to gain under 4 meV more in the first or 8 meV in the second, and that gain is counted. One that runs out of steps may have up to 50 meV left. The size correction (after Kumagai and Oba) uses a static permittivity of 12.1 to 18.3 by axis.", "This Li has no valence electron left to give once the defect's charge is −2, so at 0 the further holes are on the host's atoms. Only the nearest neighbours are listed, so longer bonds may be left out. HSE06 often makes so wide a gap too narrow, by a few tenths of an eV or, in the widest, by over 2 eV, so levels may lie further from one edge or both than is given, and one just inside the true gap may be missed. The edges' error also passes into the formation energies of charged states, and of those with a shallow or localised carrier.", "The remaining notes are on the crystal's structure and ground state.", "The gap in r²SCAN is typically 20 to 30% too narrow, by our tests."], "caution": "Some of these results are doubtful; see the notes after them.", "structure": {"cell": {"a": 5.172, "b": 9.079, "c": 5.083, "beta": 109.05}, "sites": [["Li", "2a", 0, 0, 0], ["Li", "2a", 0, 0.2927, 0], ["Li", "2a", 0, 0.6666, 0], ["Li", "2b", 0, 0.819, 0.5], ["In", "2b", 0, 0.4836, 0.5], ["As", "2b", 0, 0.152, 0.5], ["O", "4c", 0.218, 0.0094, 0.729], ["O", "4c", 0.2222, 0.1524, 0.2791], ["O", "4c", 0.2166, 0.2977, 0.7289]], "relaxed_in": "r²SCAN", "starting_structure": "a calculated one from the Open Quantum Materials Database"}, "values": {"host_band_gap_eV": 4.89, "stable_charges": [0, -1, -2], "transition_levels": [{"charges": "0/-1", "above_valence_band_eV": null, "below_conduction_band_eV": null}, {"charges": "-1/-2", "above_valence_band_eV": 1.92, "below_conduction_band_eV": 2.97, "kind": "hole localised at the defect"}], "formation_energy_with_fermi_level_at_valence_band_top_eV": {"0": 2.77, "-1": 2.97, "-2": 4.89}, "formation_energy_with_fermi_level_in_mid_gap_eV": 0.0, "growth_for_these_energies": {"favours_the_defect": "most", "chemical_potentials_from_elements_at_0_K_eV": {"Li": -2.42, "In": -3.17}, "in_equilibrium_with": ["the phases into which the crystal would decompose, in its place", "O₂ gas at 1000 K and 1 bar", "solid LiInO₂ from the Materials Project", "solid Li₂O from the Materials Project"]}, "opposite_growth": {"chemical_potentials_from_elements_at_0_K_eV": {"Li": -1.79, "In": -0.49}, "in_equilibrium_with": ["the phases into which the crystal would decompose, in its place", "solid Li₃AsO₄ from the Materials Project", "solid LiInO₂ from the Materials Project", "solid InAs from the Materials Project", "solid In₂O₃ from the Materials Project"], "adds_to_formation_energy_eV": 2.05}, "unpaired_electrons": {"0": 0, "-1": 1, "-2": 0}, "capture_of_a_carrier": {"charge_before": -1, "captures": "electron", "zero_phonon_line_eV": 2.97, "relaxation_energy_eV": 1.48, "mean_phonon_energy_meV": 67, "huang_rhys_factor": 22.3, "classical_barrier_to_nonradiative_capture_eV": 0.37, "emission_peak_if_radiative_eV": 1.48, "emission_width_at_300_K_eV": 0.8}}, "ground_state": {"method": "r²SCAN", "program": "our DFT code", "energy_above_hull_meV_per_atom": 89, "magnetic_order": "none"}, "notes_on_the_results": {"notes": ["Aligned by the mean electrostatic potential, HSE06's valence-band top lies 0.82 eV below r²SCAN's, and its conduction-band bottom 0.29 eV above r²SCAN's, whose gap is 3.78 eV with the supercell's settings. Unless it is said below, a deep level stays put while those edges move, so its depth changes by that edge's shift.", "The level (0/−1) isn't settled, since if the localised hole comes out too deep, it comes out too near the valence band. The crossing (0/−2) doesn't depend on that, and lies 1.06 eV above the valence-band top. At the level (−1/−2) the hole is localised on a single O (one with 1 As and 5 Li neighbours). Its energy is taken from the orbital that it empties, in the distorted cell with that orbital filled, since r²SCAN would spread it out, and moves with the valence-band top from r²SCAN to HSE06.", "At a charge of −2, it has 6 O at 2.10 to 2.15 Å, where In had 6 O at 2.15 Å. At a charge of 0, it has 6 O at 1.94 to 2.17 Å, where In had 6 O at 2.15 Å, and lies 0.3 Å off the site, and two O have formed a bond of 1.56 Å. At a charge of −1 the defect has the localised hole. 64% of its orbital is on one O, with 25% on another O nearby. The first O's bond to As, of 1.82 Å, lengthens by 0.05 Å, and its 5 bonds to Li, of 1.99 to 2.16 Å, lengthen by between 0.08 and 0.27 Å.", "These energies put the crystal 89 meV per atom above its competing phases of other formulas, so it is taken as level with them, which narrows the chemical potentials' range or fixes them.", "At a charge of −1 the defect can capture an electron from the conduction-band bottom, which frees 2.97 eV. The atoms then move, by 1.9 amu^½ Å in mass-weighted distance, and give 1.48 eV to phonons, so the emission peaks at 1.48 eV. Of that relaxation, 0.43 eV is the correction for the cell's size, mostly for the ions' polarisation beyond it. The motion and its forces are only those within the cell. By the forces that set off that motion, the phonons' mean energy is 67 meV, and so the Huang–Rhys factor is 22. That makes the band 0.74 eV wide at half its height in the cold, and 0.80 eV at 300 K. The two states' parabolas cross 0.37 eV up, which is the classical barrier to capture without light. Any error in HSE06's gap passes into these energies. Stiff modes rule the phonons' mean energy, so the Huang–Rhys factor is a lower bound. The electron is taken from its band's edge, though by this method it first traps itself in this crystal, by 0.70 eV, which would lower the zero-phonon line by as much. In our tests in GaN, this method's emission peaks were 0.15 to 0.9 eV too low.", "By this method a hole also traps itself in the perfect crystal, by 0.71 eV, so no more than the rest of its depth binds it to the defect.", "These numbers aren't settled, and are only for information. Counted from the valence-band top, the runs put the level (0/−1) at 0.20 eV.", "O₂ is taken as no richer than at 1000 K and 1 bar, and all else is at 0 K. With the Fermi level less than 2.44 eV below the conduction-band bottom its energy is below zero, so it would form until it had pushed the Fermi level back. No growth is in equilibrium with so unstable a crystal. Its own atoms' chemical potentials are on average 0.09 eV higher than those that are used, and one element's may be many times that, which would shift the formation energies, but not the levels."]}, "run_times": {"this_property": ["Our DFT code, r²SCAN single point (12 atoms, 100 k-points): 17 s on 4 vCPUs (Intel Xeon).", "Our DFT code, HSE06 single point with band energies (12 atoms, 48 k-points, bands at 1 k-point): 2.2 min on 16 vCPUs (Intel Xeon).", "Our DFT code, r²SCAN single point with band energies (12 atoms, 192 k-points, bands at 4 k-points): 28 s on 4 vCPUs (Intel Xeon).", "Our DFT code, r²SCAN DFPT Γ-point phonons, permittivity and Born charges with their ground state (12 atoms, 100 k-points, further k-points of its own for the field's response): 37 s on 16 vCPUs (Intel Xeon).", "pydefect, finite-size charge corrections, 27 runs: 2 to 4 s each on 4 vCPUs (AMD EPYC), summing to 66 s.", "Its runs, timed or not, include those on the perfect crystal, and any on an element, but not those behind its hull of competing phases."]}}